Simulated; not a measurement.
{"formula": "KHS2O7", "space_group": "P2_1/c", "property": "large polarons", "method": {"name": "r²SCAN, by Fröhlich's model and Feynman's solution of it, from the band masses, the Born charges and the vibrations at Γ", "program": "dft", "known_error": "In our tests on six simple semiconductors and halides, the electrons' coupling lay within 20% of the value that follows from measurements in five (listed by Devreese, arXiv:cond-mat/0004497) and was half of it in CuCl (whose measured phonon we took from memory), and holes, edges of d or f bands and compounds of Pb, Bi or Po weren't tested."}, "notes": ["Masses are in electron masses, at the polar phonons' energy from each band edge, and α is the Fröhlich coupling. The model leaves out short-range forces, which can trap a carrier whatever its α.", "Here k is in the reciprocal vectors of the cell that is given.", "The remaining notes are on the crystal's structure and ground state.", "The gap in r²SCAN is typically 20 to 30% too narrow, by our tests."], "caution": "Some of these results are doubtful; see the notes after them.", "structure": {"cell": {"a": 7.229, "b": 10.523, "c": 8.332, "beta": 107.99}, "sites": [["K", "4e", 0.158, 0.2041, 0.0375], ["H", "4e", 0.3971, 0.554, 0.2144], ["S", "4e", 0.1716, 0.5571, 0.8868], ["S", "4e", 0.4076, 0.5986, 0.6696], ["O", "4e", 0.0083, 0.6286, 0.7845], ["O", "4e", 0.1789, 0.0753, 0.3466], ["O", "4e", 0.2286, 0.5989, 0.5349], ["O", "4e", 0.2211, 0.5871, 0.0652], ["O", "4e", 0.3685, 0.6226, 0.8453], ["O", "4e", 0.4415, 0.1868, 0.8276], ["O", "4e", 0.4831, 0.0394, 0.1834]], "relaxed_in": "r²SCAN", "starting_structure": "a calculated one from the Materials Project"}, "values": {"electron_frohlich_coupling": 3.96, "electron_polaron_binding_meV": 192, "electron_polaron_mass_m_e": 1.7, "hole_frohlich_coupling": 24.7, "hole_polaron_binding_meV": null, "hole_polaron_mass_m_e": null, "mean_longitudinal_polar_phonon_meV": 46}, "ground_state": {"method": "r²SCAN", "program": "dft", "energy_above_hull_meV_per_atom": 0, "magnetic_order": "none"}, "notes_on_the_results": {"notes": ["ε∞ is 2.22 and ε₀ is 5.05, and 1/ε∞ − 1/ε₀, as a mean over directions, is 0.250. The longitudinal polar modes that screen most lie between 14 and 168 meV. One mean stands for them only roughly.", "Electrons, at Γ: the conductivity mass is 0.65, and α uses ⟨√m⟩² = 0.66. Summed over the polar modes, α is 3.96, and with a mean phonon of 46 meV the length √(ħ/2mω) is 11.3 Å. The polaron is bound by 192 meV, and its mass is 1.7.", "Holes, at a point near k = (0.18, 0, 0.27): the conductivity mass is 27, and α uses ⟨√m⟩² = 26, over 2 bands. Summed over the polar modes, α is 24.72, and with a mean phonon of 46 meV the length √(ħ/2mω) is 1.8 Å. The polaron is bound by 3090 meV, and its mass is 310000. With the band's anisotropy, the coupling is taken to add to the polaron's mass as α = 28.10 would in a round band. The bands' mixing, which is left out, would make the polaron heavier. By direction and band, the masses run from about 13 to 200 or more, so one mass stands for them only roughly. The polaron's binding and mass count as no value, since so strongly coupled a carrier may well trap itself and hop, which a large polaron's model doesn't describe."]}, "run_times": {"this_property": ["r²SCAN DFPT Γ-point phonons, permittivity and Born charges with their ground state (44 atoms, 20 k-points, further k-points of its own for the field's response): 2.8 min on 16 vCPUs (Intel Xeon).", "r²SCAN single point with band energies, 3 runs (44 atoms, 20 k-points): from 13 s (bands at 1 k-point) to 69 s (bands at 197 k-points) on 16 vCPUs, summing to 2.4 min.", "Together these used 83 vCPU-minutes."]}}